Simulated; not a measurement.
{"material": "amorphous Hf₇₅Si₁₇Zr₈ oxide", "family": "amorphous high-κ oxides", "design": {"base": "Hf", "second": "Si", "second_percent": 17, "third": "Zr", "third_percent": 8, "fourth": null, "fourth_percent": 0, "nitrogen": 0}, "nominal_atomic_percent": {"Hf": 25.0, "O": 66.67, "Si": 5.67, "Zr": 2.67}, "method": "One cell of this glass, which learned potentials quenched from the melt and DFT then relaxed. One cell's values scatter about the glass's. Springs kept the hot anions from pairing. So fast a quench leaves more disorder than a real glass has, and the composition may really crystallise or unmix. VASP then calculated the cells in r²SCAN+rVV10 at one k-point, without spin. A cell counts as relaxed if no force is over 0.15 eV/Å. A learned potential proposes how the ions follow a strain or a field, and directions in which it slides are pinned. That can leave one cell's modulus a fifth too high. The moduli are Voigt's averages, an upper bound. Neighbours are counted within 1.32 times the cation's usual distance to its three nearest anions, and their means are over the cations. The mean bond length averages each kind of bond's median. The formation energy is from the elements' crystals and molecules, whose runs had their own cutoff and k-meshes, with no correction. The electrons' responses are plain r²SCAN's. The spectrum is of independent electrons on a finer mesh, with the empty bands raised by HSE06's shift. Tauc's line is fitted where α is 30,000 to 200,000 per cm, and no gap is given where it ends well below the cells' lowest transitions. The index is at 633 nm, from ε∞ in a finite field, with that spectrum's dispersion.", "check_against_measurements": {"summary": "Against measurements on dense films and bulk glasses of oxides and oxynitrides, this method's mean error, and its root-mean-square error in a change, were: density 1% low and 5% (45 cases); Young's modulus 18% low and 21% (29 cases); index 1% high and 3% (34 cases); dielectric constant κ 3% low and 37% (76 cases); Tauc gap 13% low and 23% (31 cases, and 1 with no value). Over amorphous materials of all sorts, they were 1% high and 2% for 50 bond lengths, and 1% high and 13% for 53 coordination numbers. No formation energy or thermal conductivity was compared.", "properties": {"density": {"bar": "met", "least_change_taken_as_resolved": "12%"}, "Young's modulus": {"bar": "missed, with an error in a change of 21% (23% among films), against a bar of 11% and 64% for predicting no change", "least_change_taken_as_resolved": "26%"}, "refractive index": {"bar": "missed, with an error in a change of 4.1% among films, against a bar of 3.5% and 19% for predicting no change", "least_change_taken_as_resolved": "7%"}, "dielectric constant κ": {"bar": "missed, with an error in a change of 37% (45% among films), against a bar of 15% and 90% for predicting no change", "least_change_taken_as_resolved": "57%"}, "Tauc gap": {"bar": "missed, with an error in a change of 23%, against a bar of 9% and 39% for predicting no change", "least_change_taken_as_resolved": "26%"}, "mean bond length": {"bar": "missed, with an error in a change of 2.7% among films, against a bar of 2% and 22% for predicting no change", "least_change_taken_as_resolved": "4%"}, "mean coordination number": {"bar": "missed, with an error in a change of 13% (15% among films), against a bar of 10% and 69% for predicting no change", "least_change_taken_as_resolved": "17%"}}}, "atoms_in_the_cell": {"Hf": 25, "O": 66, "Si": 6, "Zr": 2}, "density_g_per_cm3": 7.59, "youngs_modulus_gpa": 121.582, "mean_coordination": 6.03, "mean_bond_length_angstrom": 2.043, "formation_energy_ev_per_atom": -3.568, "bulk_modulus_gpa": 119.419, "shear_modulus_gpa": 45.697, "failures": [], "structure_from_the_learned_potential": {"cubic_cell_side_angstrom": 10.872, "positions_angstrom": {"Hf": [[4.983, 3.764, 2.991], [0.2, 4.934, 8.129], [5.676, 8.23, 8.603], [6.049, 6.237, 0.849], [5.503, 5.939, 6.276], [5.777, 9.988, 5.357], [7.049, 9.062, 2.507], [8.546, 6.579, 6.958], [9.526, 6.91, 1.785], [1.39, 0.591, 0.614], [9.369, 9.365, 4.847], [7.815, 3.43, 1.033], [5.264, 0.622, 1.75], [1.12, 7.579, 10.727], [2.28, 4.199, 5.428], [2.641, 1.095, 4.196], [7.553, 3.785, 8.792], [2.423, 5.848, 2.239], [1.978, 1.613, 7.7], [10.55, 2.036, 3.211], [8.749, 9.621, 10.666], [9.88, 1.3, 9.291], [3.751, 9.092, 0.172], [5.173, 2.814, 6.615], [7.987, 4.319, 4.151]], "O": [[3.384, 2.38, 5.577], [9.772, 10.065, 8.834], [1.121, 2.549, 4.512], [3.496, 0.428, 0.685], [9.06, 8.475, 6.875], [9.907, 0.436, 4.298], [3.253, 7.285, 3.414], [2.422, 8.026, 9.072], [5.943, 0.968, 6.228], [5.222, 7.47, 10.39], [9.547, 5.81, 3.611], [6.039, 2.518, 1.477], [10.702, 7.884, 4.796], [10.06, 8.184, 0.223], [9.089, 8.704, 2.82], [9.004, 5.233, 8.352], [6.915, 4.801, 10.534], [4.982, 9.937, 9.603], [4.339, 9.819, 7.074], [4.022, 4.565, 6.426], [9.665, 4.84, 0.889], [10.14, 0.302, 0.221], [8.44, 2.54, 10.266], [4.255, 7.015, 7.603], [7.746, 8.641, 9.179], [10.287, 5.682, 6.179], [6.485, 4.326, 7.105], [7.545, 5.92, 5.364], [6.248, 3.301, 4.606], [3.675, 10.144, 4.659], [2.924, 7.29, 0.763], [6.093, 2.421, 8.559], [2.007, 0.154, 6.195], [2.285, 8.354, 6.415], [8.64, 10.712, 6.44], [7.673, 7.547, 1.009], [5.17, 7.881, 5.215], [5.086, 5.573, 4.274], [8.73, 2.801, 2.656], [6.682, 9.575, 7.283], [5.019, 9.44, 1.593], [1.85, 5.935, 7.213], [6.092, 10.74, 3.463], [3.062, 4.178, 3.473], [1.291, 0.681, 2.701], [1.224, 5.578, 4.259], [1.357, 3.439, 7.161], [5.877, 7.372, 2.687], [7.346, 10.46, 1.051], [1.682, 9.542, 0.25], [3.928, 1.598, 7.992], [10.862, 1.125, 7.433], [0.006, 3.545, 9.688], [9.468, 3.183, 4.919], [6.723, 6.777, 7.712], [1.539, 4.749, 0.735], [7.043, 4.868, 2.387], [7.742, 0.271, 8.92], [4.136, 1.755, 3.037], [8.839, 2.58, 7.76], [1.292, 1.245, 9.565], [4.461, 5.197, 1.588], [0.64, 6.911, 1.848], [0.409, 6.28, 9.443], [7.428, 9.022, 4.616], [0.279, 2.579, 1.272]], "Si": [[2.623, 7.296, 7.636], [0.162, 3.998, 0.403], [10.715, 6.285, 4.698], [4.76, 7.11, 3.828], [8.351, 9.752, 7.895], [3.017, 9.746, 6.138]], "Zr": [[9.493, 1.602, 6.16], [5.726, 0.446, 8.307]]}}, "structure_relaxed_by_dft": {"cubic_cell_side_angstrom": 10.869, "positions_angstrom": {"Hf": [[4.979, 3.755, 2.992], [0.189, 4.926, 8.121], [5.666, 8.229, 8.586], [6.037, 6.238, 0.844], [5.514, 5.927, 6.262], [5.781, 9.991, 5.359], [7.044, 9.06, 2.504], [8.548, 6.588, 6.955], [9.521, 6.905, 1.782], [1.376, 0.566, 0.62], [9.369, 9.375, 4.843], [7.806, 3.439, 1.024], [5.256, 0.622, 1.749], [1.13, 7.549, 10.738], [2.271, 4.194, 5.433], [2.633, 1.091, 4.202], [7.55, 3.792, 8.784], [2.427, 5.843, 2.252], [1.97, 1.611, 7.715], [10.544, 2.037, 3.204], [8.756, 9.6, 10.674], [9.869, 1.302, 9.291], [3.747, 9.091, 0.163], [5.157, 2.808, 6.625], [7.984, 4.323, 4.134]], "O": [[3.365, 2.37, 5.591], [9.779, 10.059, 8.84], [1.108, 2.536, 4.53], [3.474, 0.408, 0.707], [9.057, 8.487, 6.863], [9.9, 0.441, 4.287], [3.24, 7.278, 3.436], [2.455, 7.998, 9.089], [5.93, 0.975, 6.222], [5.214, 7.469, 10.377], [9.543, 5.813, 3.611], [6.036, 2.519, 1.481], [10.698, 7.887, 4.794], [10.067, 8.159, 0.222], [9.089, 8.7, 2.818], [8.992, 5.232, 8.344], [6.903, 4.804, 10.519], [4.986, 9.943, 9.605], [4.346, 9.8, 7.087], [4.026, 4.566, 6.401], [9.658, 4.837, 0.891], [10.134, 0.297, 0.23], [8.441, 2.547, 10.261], [4.264, 6.999, 7.587], [7.743, 8.643, 9.175], [10.289, 5.686, 6.178], [6.479, 4.323, 7.105], [7.551, 5.909, 5.369], [6.249, 3.308, 4.597], [3.678, 10.145, 4.674], [2.938, 7.293, 0.79], [6.092, 2.424, 8.553], [2.005, 0.146, 6.215], [2.28, 8.347, 6.432], [8.646, 10.725, 6.434], [7.67, 7.55, 1.006], [5.181, 7.886, 5.211], [5.092, 5.573, 4.26], [8.726, 2.803, 2.645], [6.685, 9.588, 7.285], [5.045, 9.44, 1.566], [1.855, 5.915, 7.215], [6.068, 10.726, 3.459], [3.06, 4.164, 3.48], [1.284, 0.682, 2.705], [1.222, 5.569, 4.256], [1.352, 3.431, 7.166], [5.859, 7.38, 2.676], [7.359, 10.462, 1.057], [1.672, 9.522, 0.217], [3.932, 1.589, 7.992], [10.864, 1.125, 7.446], [0.003, 3.542, 9.682], [9.467, 3.194, 4.9], [6.726, 6.787, 7.698], [1.535, 4.788, 0.709], [7.042, 4.882, 2.375], [7.761, 0.291, 8.917], [4.128, 1.75, 3.045], [8.843, 2.587, 7.75], [1.305, 1.252, 9.582], [4.458, 5.193, 1.593], [0.636, 6.898, 1.859], [0.397, 6.284, 9.424], [7.43, 9.042, 4.606], [0.294, 2.592, 1.272]], "Si": [[2.631, 7.275, 7.641], [0.165, 4.004, 0.396], [10.716, 6.288, 4.694], [4.756, 7.114, 3.83], [8.358, 9.761, 7.894], [3.016, 9.738, 6.149]], "Zr": [[9.512, 1.618, 6.15], [5.728, 0.452, 8.31]]}}, "run_times": ["melt and quench on the learned potential PET-MAD-S 1.6 (with VASP's single points, to correct its pressure), 6 runs (99 to 102 atoms): 6,581 to 7,286 s each on 4 vCPUs (AMD EPYC).", "r²SCAN+rVV10 relaxation in VASP, 6 runs (99 to 102 atoms): 382 to 2,303 s each on 16 vCPUs (AMD EPYC).", "r²SCAN response to a field in VASP, 4 runs (99 to 102 atoms): 1,429 to 2,939 s each on 16 vCPUs (AMD EPYC).", "r²SCAN+rVV10 force constants in VASP, 4 runs (99 to 102 atoms): 533 to 1,309 s each on 16 vCPUs (AMD EPYC, Intel Xeon).", "r²SCAN+rVV10 elastic constants in VASP, 6 runs (99 to 102 atoms): 954 to 2,277 s each on 16 vCPUs (AMD EPYC, Intel Xeon).", "HSE06 levels in VASP, 4 runs (99 to 102 atoms): 183 to 259 s each on 16 vCPUs (AMD EPYC, Intel Xeon).", "r²SCAN optical spectrum in VASP, 4 runs (99 to 102 atoms): 731 to 986 s each on 16 vCPUs (AMD EPYC, Intel Xeon)."]}